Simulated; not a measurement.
{"formula": "BaAg10Ga2", "space_group": "Fmmm", "property": "optical response and colour of a metal", "method": {"name": "r²SCAN", "program": "dft", "known_error": "In our tests on 21 metals, its reflectance near 633 nm missed the measured one by 4 percentage points in the median, but by 19 to 28 in copper, TiN and AuAl₂, and in an earlier test by 38 in VN."}, "notes": ["The spectrum is that of independent particles, without local fields or spin–orbit coupling. The free electrons' damping isn't calculated, but taken as 0.1 eV. The transitions between bands are smeared by 0.1 eV, and their lifetimes, which would smooth peaks and dips, are left out.", "A reflectance is a flat surface's at normal incidence, and the colour is that of its mirror reflection in daylight. They and ε are means over polarisations. The film is free-standing and has that mean ε, and the sunlight is AM1.5G. The sphere is far smaller than the wavelength, and a value for a range is a mean over photon energy.", "r²SCAN puts the filled d bands of Ag too high, so any transitions from them begin too low, in a true metal by some tenths of an eV.", "The lowest plasmon is taken as the first energy at which ε₁ rises through zero with an ε₂ under 2, or under 5 if that zero is sharp. The strongest peak of energy loss can lie far higher."], "structure": {"cell": {"a": 5.406, "b": 13.253, "c": 14.063}, "sites": [["Ba", "4a", 0, 0, 0], ["Ag", "8e", 0.25, 0.25, 0], ["Ag", "16m", 0, 0.1128, 0.3808], ["Ag", "16m", 0, 0.177, 0.1769], ["Ga", "8d", 0.25, 0, 0.25]], "relaxed_in": "r²SCAN", "starting_structure": "a calculated one from the Alexandria database"}, "values": {"unscreened_plasma_energy_of_free_electrons_eV": 4.88, "least_unscreened_plasma_energy_over_polarisations_eV": 4.13, "polarisation_of_plasmon_and_onset": "along a", "lowest_plasmon_eV": 7.39, "interband_onset_eV": null, "reflectance_percent": {"450 nm": 70, "550 nm": 76, "633 nm": 79, "650 nm": 79}, "permittivity_at_633_nm": {"ε1": -18, "ε2": 12}, "interband_ε2": {"0.5 eV": 74, "0.75 eV": 66, "1 eV": 61, "1.25 eV": 38, "1.5 eV": 26, "2 eV": 11, "3 eV": 4.9, "5 eV": 4.6}, "plasmonic_quality_−ε1/ε2_at_633_nm": 1.5, "colour_CIELAB": {"L*": 90, "a*": 1, "b*": 5, "C*": 5}, "sunlight_absorbed_by_an_opaque_piece_percent": 24, "daylight_through_a_10_nm_film_percent": 34, "width_of_hyperbolic_range_eV": 0.0, "absorption_of_a_small_sphere_in_water_um2_per_um3": {"400 to 700 nm": 23, "700 to 1350 nm": 2.6}, "mean_interband_ε2_from_800_to_2500_nm": 53}, "ground_state": {"method": "r²SCAN", "program": "dft", "energy_above_hull_meV_per_atom": 53, "magnetic_order": "none"}, "notes_on_the_results": {"notes": ["The free electrons' plasma energy is 4.88 eV (5.3 along a, 5.1 along b and 4.1 along c). The plasmon is given for light polarised along a, where the crystal conducts best. With the transitions between bands, the lowest plasmon lies at 7.39 eV, where that polarisation's ε₁ rises through zero and ε₂, with the free electrons' part, is 1.8. By axis, the lowest plasmons are: 7.39 eV along a, none under 8 eV (a zero at 4.20 eV is too damped) along b and none under 8 eV (a zero at 7.17 eV is too damped) along c.", "Up to 8 eV, the mean ε₂ of the transitions between bands has a local peak of 4.9 at 4.6 eV. For light polarised along a, the ε₂ of the transitions between bands is already over 1 at 0.3 eV, the lowest energy that is looked at, so no onset is given. A clear window, in which it stays under 1 just above the plasmon, is looked for only where the plasmon lies under 5 eV.", "At 633 nm, depending on the polarisation, it reflects 81% along a, 83% along b and 74% along c, a contrast of 8 points by the unrounded values.", "Between 0.5 and 5 eV, a small sphere of it in water absorbs with its most prominent peak at 3.49 eV, where its cross-section for each volume is 106 μm² per μm³ and ε is −3.4 + 2.8i for the polarisation that absorbs most. The sphere's plasmon needs ε₁ near −3.5 and a small ε₂.", "From 4.20 eV to 5.16 eV, ε₁ is negative for one polarisation and positive for another, and that is the widest of several such stretches. But to count as hyperbolic it has to be larger in size than ε₂ in both, and no such range is 0.05 eV wide. Within that stretch it comes nearest at 4.44 eV, where ε is −0.89 + 4.3i along a, 0.62 + 4.1i along b and −0.90 + 5.4i along c."]}, "run_times": {"this_property": ["r²SCAN single point with independent-particle optics (13 atoms, 256 k-points, 128-point k-mesh for the optics, 192 bands, k·p interpolation between the k-points): 3.4 min on 4 vCPUs (Intel Xeon)."]}}